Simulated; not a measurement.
{"title": "H* + Br* → HBr(g), at neighbouring atoms of two dimers in one row (Si–H and Ge–Br) on otherwise H-covered Si(001)-2×1", "sort": "recombinative desorption", "process": "epitaxy on Si from the vapour, or its doping, pretreatment or contamination", "equation": "H* + Br* → HBr(g)", "surface": "H-covered Si(001)-2×1: rows of dimers, eight to a cell. Each dangling bond bears H, except at the reacting site. The site is neighbouring atoms of two dimers in one row (Si and Ge), of which the first bears H and the second Br. In the equation, * marks a group on the surface.", "series": [{"series": "recombinative desorption, as the reaction changes (crystal: Si; face: (001)-2×1; cover of the other sites: H; site: neighbouring atoms of two dimers in one row; site's atoms: Si and Ge)", "what_changes": "the reaction", "here": "H* + Br* → HBr(g), at neighbouring atoms of two dimers in one row (Si–H and Ge–Br)"}, {"series": "recombinative desorption, as the site changes (reaction: H* + Br* → HBr(g); crystal: Si; face: (001)-2×1; cover of the other sites: H; site's atoms: Si and Ge)", "what_changes": "the site", "here": "at neighbouring atoms of two dimers in one row (Si–H and Ge–Br)"}, {"series": "recombinative desorption, as the cover of the other sites changes (reaction: H* + Br* → HBr(g); crystal: Si; face: (001)-2×1; at neighbouring atoms of two dimers in one row (Si–H and Ge–Br))", "what_changes": "the cover of the other sites", "here": "H"}], "method": {"slab": "The slab has 7 atomic layers, and was built at the bulk's r²SCAN+rVV10 lattice constants. Its lowest two layers are held, as is the underside's ending of H. The top's reconstruction and cover were chosen, and weren't tested against others. For this record DFT relaxed all but the 64 held atoms of the slab's 160 (GeSi₁₁₁H₄₇Br), in a periodic cell of 15.37 by 15.37 Å at 90° (2.36 nm²) that is 25 Å high.", "dft": "Plane-wave PAW DFT in our DFT code, with a cutoff of 510 eV (around which the plane waves fade out), the single k-point (0.25, 0.25), Gaussian smearing of 0.02 eV and a dipole correction. Each gas is one molecule in a box, at the same cutoff. Structures were converged on r²SCAN+rVV10's own forces, to 0.03 eV/Å unless a doubt says otherwise, by our optimiser, in which a learned potential only chooses the next point. Each energy is then a single point with a search for lower electronic states, magnetic ones included. The values in HSE06-D3(BJ), rev-vdW-DF2 and RPBE are such single points on r²SCAN+rVV10's structures, and not those methods' own minima or saddles. RPBE has no dispersion term, so can put a state that dispersion binds, as it does a large adsorbed molecule, far too high.", "search": "Paths were searched with the potential PET-MAD (PET-MAD-S 1.6, learned from r²SCAN without spin), with D3(BJ) added. From 1 choice of reacting atoms it relaxed 80 poses with the bonds half made, tried to climb from 1 of them to saddles, and drove the bonds from 10 other starts, and found 10 paths, repeats included. One of the lowest paths was then tried in DFT. A lower path, or another reaction altogether, may exist.", "zero_point_terms": "They are harmonic, from the vibrations of 11 atoms at and around the reacting bonds, with all the others held. Each is for r²SCAN+rVV10's own states, and needn't suit a method whose value is between others."}, "known_errors": ["This sort of step missed our check against measurements. Against 6 measured barriers to the desorption of H₂ from Si, Ge and diamond, and of HCl and HBr from Ge, with zero-point terms added and the lowest of our mechanisms for each, r²SCAN+rVV10 was off by 0.33 eV on average (15% of their mean size), and too high in 4. On the same structures the error was 0.34 eV (15%) in HSE06-D3(BJ), 0.43 eV (19%) in rev-vdW-DF2, 0.49 eV (21%) in RPBE. Of 8 differences over 0.3 eV between those cases, r²SCAN+rVV10 had the right sign in 8, and was off by 0.63 eV (39%) on average. Most of the references rest on desorption peaks with an assumed prefactor, and are uncertain by about 15%. The largest misses, on diamond, are each for one mechanism. ", "In 94 random steps of this kind, a second search with two to four times the tries found a path more than 0.1 eV lower, or one with no barrier, in 6, where barriers averaged 1.0 eV. Six slower ones hadn't ended, and neither search can find a mechanism that wasn't among its routes.", "On our structures, mostly of non-metals, VASP's single points repeated 133 of r²SCAN+rVV10's barriers to 0.008 eV on average (1% of their mean size), and 159 reaction energies to 0.012 eV (1%). A finer k-mesh moved such values by under 0.01 eV on average (under 1%), and by 0.17 eV at most.", "Energies are electronic ones, extrapolated to no smearing, with no zero-point, thermal or entropy terms and no spin–orbit coupling. They hold for this slab and coverage, and the slab's size wasn't varied for this case."], "reacting_bonds": {"site_and_mechanism": "the two groups join and leave", "bonds_to_form": ["H159–Br160"], "bonds_to_break": ["Si11–H159"], "bonds_free_to_break_or_stay": ["Ge15–Br160"]}, "outcome": "No saddle was found. The atoms were dragged into the product's bonding, and fell out of it when they were let go. So as far as it was followed, the step needs only the rise to the products apart. The rest of the way to the gas wasn't calculated.", "values": [{"quantity": "rise with no saddle", "definition": "The energy of the products apart less that of the surface before the step. r²SCAN+rVV10 found no saddle on the way. The other methods didn't test for one.", "eV": {"r²SCAN+rVV10": 2.87, "HSE06-D3(BJ)": 2.93, "rev-vdW-DF2": 2.77, "RPBE": 2.41}, "agreement": "The slab's 3 methods with dispersion span 0.16 eV, or 6% of r²SCAN+rVV10's value.", "zero_point_term_to_add_eV": {"r²SCAN+rVV10": -0.08}}, {"quantity": "reaction energy", "definition": "The energy of the products apart less that of the surface before the step. It's negative where the step releases energy. The surface after is the lowest of 3 relaxed forms.", "eV": {"r²SCAN+rVV10": 2.87, "HSE06-D3(BJ)": 2.93, "rev-vdW-DF2": 2.77, "RPBE": 2.41}, "agreement": "The slab's 3 methods with dispersion agree on the sign, and span 0.16 eV, or 6% of r²SCAN+rVV10's value. RPBE, without dispersion, has the same sign as r²SCAN+rVV10.", "zero_point_term_to_add_eV": {"r²SCAN+rVV10": -0.08}}], "states": {"about": "All of these are r²SCAN+rVV10's, unless a key names another method. An atom's number is its place in the cell, and a bonded neighbour is any atom within about 1.3 times the sum of the covalent radii, which at a saddle can be a mere contact. Energies count from the surface before the step, with any arriving gas far away. Stiff vibrations are the harmonic ones above 1300 cm⁻¹, of the atoms around the reacting bonds alone. Bader's charges are left out where their basins were doubtful, and on a slab with covalent bonds between like atoms, where their signs can mislead. Löwdin's are on another scale, and are too positive by the electrons that their orbitals miss, as their mean shows. Atoms' moments are Hirshfeld's. A slab's gap and edges are those of the whole thin slab at its k-points, surface states and underside included, so they aren't the material's own. Those points omit Γ, so they can overstate even the slab's gap, and serve only to compare states. Where a molecule has no bound empty level, its LUMO is a state of its box. The dipole is the whole cell's, and is positive where its positive end is on top.", "in_order": [{"state": "the surface before the step", "is": "a minimum", "energy_eV": 0.0, "lengths_Å": {"H159–Br160": 3.93, "Si11–H159": 1.49, "Ge15–Br160": 2.35}, "stiff_vibrations_per_cm": [2160, 2170, 2172], "bonded_neighbours_Å": {"Si11": "H159 1.49, Si27 2.35, Si23 2.35, Si12 2.41", "Ge15": "Br160 2.35, Si31 2.39, Si27 2.39, Si16 2.45", "H159": "Si11 1.49", "Br160": "Ge15 2.35"}, "loewdin_charges_e": {"Si11": 0.16, "Ge15": 0.18, "H159": -0.03, "Br160": -0.23, "mean of all atoms": 0.04}, "gap_eV": {"r²SCAN+rVV10": 1.97, "HSE06-D3(BJ)": 2.43}, "band_edges_from_the_vacuum_eV": {"r²SCAN+rVV10": {"highest_filled": -5.53, "lowest_empty": -3.56}, "HSE06-D3(BJ)": {"highest_filled": -5.79, "lowest_empty": -3.36}}, "dipole_e_Å": -0.01}, {"state": "the path's start", "is": "a minimum", "energy_eV": 0.0, "lengths_Å": {"H159–Br160": 3.93, "Si11–H159": 1.49, "Ge15–Br160": 2.35}}, {"state": "the path's end", "is": "no minimum, but the point to which the atoms were dragged", "energy_eV": 2.74, "lengths_Å": {"H159–Br160": 1.42, "Si11–H159": 4.12, "Ge15–Br160": 3.84}}, {"state": "the surface after the step", "is": "a minimum", "stiff_vibrations_per_cm": [2158, 2160], "bonded_neighbours_Å": {"Si11": "Si27 2.33, Si23 2.33, Si12 2.40", "Ge15": "Si27 2.39, Si31 2.39, Si16 2.46"}, "loewdin_charges_e": {"Si11": 0.03, "Ge15": -0.05, "mean of all atoms": 0.04}, "moments_muB": {"cell": 0.0, "Si11": -0.56, "Ge15": 0.52}, "gap_eV": {"r²SCAN+rVV10": 1.06, "HSE06-D3(BJ)": 1.41}, "band_edges_from_the_vacuum_eV": {"r²SCAN+rVV10": {"highest_filled": -5.12, "lowest_empty": -4.06}, "HSE06-D3(BJ)": {"highest_filled": -5.29, "lowest_empty": -3.88}}, "dipole_e_Å": 0.19}, {"state": "the leaving gas", "is": "a molecule of HBr", "lengths_Å": {"H159–Br160": 1.42}, "stiff_vibrations_per_cm": [2638], "bonded_neighbours_Å": {"H159": "Br160 1.42", "Br160": "H159 1.42"}, "loewdin_charges_e": {"H159": 0.22, "Br160": -0.14, "mean of all atoms": 0.04}, "homo_lumo_gap_eV": {"r²SCAN+rVV10": 6.8, "HSE06-D3(BJ)": 7.32}}]}, "structures": {"about": "Positions in Å of the reacting groups and the atoms that hold them, with the vacuum along +z. The slab is periodic in its plane, so two bonded atoms may be printed a cell apart. The minima and saddles are r²SCAN+rVV10's.", "the path's start": "Si11 8.40 7.67 15.00; Si12 10.81 7.68 14.99; Ge15 8.42 11.53 14.95; Si16 10.87 11.53 15.00; Si23 7.80 5.76 13.77; Si27 7.78 9.56 13.75; Si31 7.78 13.50 13.75; H159 7.86 7.68 16.39; Br160 7.52 11.53 17.12", "the surface after the step": "Si11 8.43 7.67 14.91; Si12 10.82 7.68 14.98; Ge15 8.41 11.54 15.01; Si16 10.86 11.54 14.99; Si23 7.79 5.74 13.75; Si27 7.76 9.59 13.78; Si31 7.79 13.48 13.76"}, "run_times": ["relaxations with the learned potential PET-MAD and D3(BJ) (160 atoms): 35 s on 8 vCPUs (AMD EPYC).", "search for the step's paths with the learned potential PET-MAD and D3(BJ) (160 atoms): 723 s on 16 vCPUs (AMD EPYC).", "r²SCAN+rVV10 relaxation in our DFT code, with the learned potential PET-MAD choosing the steps, 5 runs (158 to 160 atoms): 79 to 321 s each on 16 vCPUs (AMD EPYC).", "r²SCAN+rVV10 single point in our DFT code, with a search for lower electronic states, 8 runs (158 to 160 atoms): 138 to 440 s each on 16 vCPUs (AMD EPYC).", "r²SCAN+rVV10 search for saddles and their ends in our DFT code, with the learned potential PET-MAD choosing the steps (160 atoms): 4,667 s on 16 vCPUs (AMD EPYC).", "r²SCAN+rVV10 relaxation of a molecule in our DFT code, with the learned potential PET-MAD choosing the steps (2 atoms): 26 s on 8 vCPUs (AMD EPYC).", "r²SCAN+rVV10 single point of a molecule in our DFT code, with a search for lower electronic states (2 atoms): 50 s on 8 vCPUs (Intel Xeon).", "rev-vdW-DF2 single point of a molecule in our DFT code, with a search for lower electronic states (2 atoms): 21 s on 8 vCPUs (AMD EPYC).", "RPBE single point of a molecule in our DFT code, with a search for lower electronic states (2 atoms): 10 s on 8 vCPUs (AMD EPYC).", "HSE06-D3(BJ) single point of a molecule in our DFT code, with a search for lower electronic states (2 atoms): 58 s on 8 vCPUs (Intel Xeon).", "rev-vdW-DF2 single point in our DFT code, with a search for lower electronic states, 2 runs (158 to 160 atoms): 124 to 239 s each on 16 vCPUs (AMD EPYC, Intel Xeon).", "RPBE single point in our DFT code, with a search for lower electronic states, 2 runs (158 to 160 atoms): 91 to 145 s each on 16 vCPUs (AMD EPYC).", "HSE06-D3(BJ) single point in our DFT code, with a search for lower electronic states, 2 runs (158 to 160 atoms): 26 to 28 s each on one H200.", "r²SCAN+rVV10 force constants by finite differences in our DFT code, 2 runs (158 to 160 atoms): 1,014 to 2,188 s each on 16 vCPUs (AMD EPYC).", "r²SCAN+rVV10 force constants by finite differences in our DFT code (2 atoms): 37 s on 8 vCPUs (AMD EPYC)."]}